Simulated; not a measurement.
{"formula": "MgNi7P2", "space_group": "I4/mmm", "property": "relaxed structure and formation energy", "method": {"name": "r²SCAN", "program": "dft", "known_error": "On compounds other than oxides and halides in our tests, it missed measured formation enthalpies by 0.06 eV per atom and volumes by 1.6% on average. Its competing phases and elements may have used any of our builds. Put on one zero, their energies agreed within 0.13 meV per atom in nine of ten, but about one magnetic run in fifty ended in another state."}, "notes": ["A learned potential took the relaxation's first steps, and DFT finished it. No distortion of lower symmetry was looked for, except any that an order of spins or orbitals brings, so the crystal may be unstable against one.", "The hull is built from a list of measured and predicted phases of these elements, in the same method. Most of those were relaxed by a learned potential and then loosely by DFT, which in a few left the potential's cell as it was.", "In our tests the cohesive energies of 22 transition metals missed by 0.4 eV per atom on average, and a compound carries its elements' errors in proportion.", "The states at the Fermi level are averaged over about 0.1 eV.", "A label such as Ni1 counts that element's sites, in the structure's order.", "The formation energy is relative to hcp Mg, ferromagnetic fcc Ni and black P (measured enthalpies usually start from red P or else from white P, which lies higher).", "Our list of phases has no other structure of this formula, so none was compared."], "structure": {"cell": {"a": 3.624, "c": 17.787}, "sites": [["Mg", "2a", 0, 0, 0], ["Ni", "2b", 0, 0, 0.5], ["Ni", "4d", 0, 0.5, 0.25], ["Ni", "8g", 0, 0.5, 0.1045], ["P", "4e", 0, 0, 0.3274]], "relaxed_in": "r²SCAN", "before_relaxation": {"source": "a calculated one from the Alexandria database", "space_group": "I4/mmm", "cell": {"a": 3.663, "c": 17.974}, "sites": [["Mg", "2a", 0, 0, 0], ["Ni", "2b", 0, 0, 0.5], ["Ni", "4d", 0, 0.5, 0.25], ["Ni", "8g", 0, 0.5, 0.1049], ["P", "4e", 0, 0, 0.3271]]}}, "values": {"formation_energy_eV_per_atom": -0.377, "energy_above_hull_meV_per_atom": 83, "cohesive_energy_eV_per_atom": 4.48, "band_gap_eV": 0.0, "states_at_fermi_level_per_eV_per_atom": 0.41, "unenhanced_sommerfeld_coefficient_mJ_per_K2_per_mol_of_atoms": 0.97, "density_g_per_cm3": 7.07, "volume_Å3_per_atom": 11.68, "magnetic_order": "none", "dimensions_of_bonding": 3, "is_polar": false, "nearest_neighbours_Å": {"Ni–P": 2.18, "Mg–Ni": 2.56}, "neighbours": {"Mg": "12 Ni (4 at 2.56 and 8 at 2.60 Å) [cuboctahedron]", "Ni1": "4 Mg at 2.56 Å and 8 Ni at 2.60 Å [cuboctahedron]", "Ni2": "4 P at 2.28 Å and 6 Ni (4 at 2.56 and 2 at 2.59 Å) [NiP₄ tetrahedron]", "Ni3": "2 P at 2.18 Å (112° apart), 7 Ni (4 at 2.56, 1 at 2.59 and 2 at 2.60 Å) and 2 Mg at 2.60 Å", "P": "8 Ni (4 at 2.18 and 4 at 2.28 Å) [PNi₈ cube]"}, "shortest_distances_of_other_pairs_Å": {"Mg–Mg": 3.62}, "lowest_mixture_of_other_formulas": [{"formula": "Mg3Ni20P6", "space_group": "Fm-3m", "share_of_atoms": 0.967, "formation_energy_eV_per_atom": -0.476, "structure_is_from": "the Materials Project"}, {"formula": "Ni", "share_of_atoms": 0.033}], "energy_above_that_mixture_meV_per_atom": 83}, "notes_on_the_results": {"notes": ["Through its 4 P, Ni2 shares edges with 6 Ni, and corners with 16 Ni (Ni–P–Ni 106 to 177°). Through its 2 P, Ni3 shares an edge with 1 Ni, and corners with 12 Ni (Ni–P–Ni 72 to 177°). That count leaves out Mg.", "No lower state came from starting with parallel spins."]}, "run_times": {"relaxation_and_ground_state": ["The learned potential PET-OMat, first guess at the structure, which DFT may not use (10 atoms): 10 s on 4 vCPUs (AMD EPYC).", "r²SCAN single point, 5 runs (10 atoms): from 8 s (256 k-points, light settings) to 27 s (800 k-points) on 4 vCPUs (Intel Xeon), summing to 95 s.", "r²SCAN relaxation (10 atoms, 400 k-points, 5 steps): 12 s on 16 vCPUs (Intel Xeon).", "r²SCAN single point with band energies (10 atoms, 512 k-points, bands at 184 k-points): 6 s on 16 vCPUs (AMD EPYC).", "Together these used 12 vCPU-minutes."]}}